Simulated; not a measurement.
{"formula": "La3Zn2Ge", "space_group": "P-3m1", "property": "plasma frequency and Fermi velocity", "method": {"name": "r²SCAN", "program": "The DFT code and BoltzTraP2 26.3.1", "known_error": "In our tests on 28 metals, its plasma frequencies missed the measured ones by 13% in the median and were mostly too high, most of all in the magnets Fe and FeSn, at 1.7 and 2.6 times the measured."}, "notes": ["BoltzTraP2 interpolated the bands from 1082 irreducible k-points. The sums over the Fermi surface are at 300 K, without spin–orbit coupling. The plasma frequency is Drude's, unscreened. All electrons are taken to have one mean free path λ, which isn't calculated. Correlations that make electrons heavier are left out."], "structure": {"cell": {"a": 5.299, "c": 6.542}, "sites": [["La", "1a", 0, 0, 0], ["La", "2d", "1/3", "2/3", 0.3464], ["Zn", "2d", "1/3", "2/3", 0.8698], ["Ge", "1b", 0, 0, 0.5]], "relaxed_in": "r²SCAN", "starting_structure": "a calculated one from the Alexandria database"}, "values": {"plasma_frequency_eV": 3.0, "rms_fermi_velocity_1e5_m_per_s": 3.11, "resistivity_times_mean_free_path_1e-16_ohm_m2": 21.1, "lowest_plasma_frequency_eV": 2.97, "highest_plasma_frequency_eV": 3.05, "resistivity_times_mean_free_path_along_best_axis_1e-16_ohm_m2": 19.4, "resistivity_times_mean_free_path_along_worst_axis_1e-16_ohm_m2": 22.1}, "ground_state": {"method": "r²SCAN", "program": "dft", "energy_above_hull_meV_per_atom": 78, "magnetic_order": "none"}, "notes_on_the_results": {"notes": ["The plasma frequency is 2.97 eV in the ab plane and 3.05 along c, with a root mean square of 3.00. On their own k-mesh, these sums have 0.95 states per eV and atom at the Fermi level.", "The resistivity times λ is 22.1 × 10⁻¹⁶ Ω m² in the ab plane and 19.4 along c, with a harmonic mean of 21.1."]}, "run_times": {"this_property": ["r²SCAN single point with band energies, 2 runs (6 atoms, 288 k-points): 14 s (bands at 60 k-points) and 18 s (bands at 156 k-points) on 4 vCPUs (AMD EPYC).", "r²SCAN single point with band energies, 5 runs (6 atoms, 288 k-points): from 10 s (bands at 394 k-points) to 17 s (bands at 1,082 k-points) on 16 vCPUs (AMD EPYC), summing to 66 s.", "BoltzTraP2, band interpolation and Boltzmann transport, 4 runs (6 atoms, 5 bands): from 5 s (60 irreducible k-points) to 12 s (1,082 irreducible k-points) on 4 vCPUs (AMD EPYC), summing to 27 s.", "Together these used 22 vCPU-minutes."]}}